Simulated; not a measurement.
{"material": "Ga0.75Sc0.25N with Lu on 16.7% of the cation sites, stress-free", "series": ["Wurtzites with 8 Lu on cation sites, in a cell of 48 formula units, stress-free: the host changes", "Ga0.75Sc0.25N with 8 X on cation sites, in a cell of 48 formula units, stress-free: the element X changes", "Ga0.75Sc0.25N with n Lu on cation sites, in a cell of 48 formula units, stress-free: the number n changes"], "method": "Plane-wave PAW DFT in our DFT code, with static nuclei, in a neutral periodic cell of 48 formula units, Ga28Sc12Lu8N48. Structures were searched with the learned potential PET-MAD, which also proposed the steps, and relaxed on r²SCAN+rVV10's forces at the k-point (¼, ¼, ¼). Values in r²SCAN, PBEsol and LDA are each relaxed again in that functional, on its own lattice, and HSE06's are single points on the r²SCAN+rVV10 structures. Energies, gaps and charges are taken on four k-points that include Γ, after a search for lower electronic states, which also tries spin in the main method, and in the others if the gap is narrow. A gap is between the last filled and the first empty level there, a defect's included. The smooth cutoff is centred at 570 eV, or 510 eV in HSE06. The cell's size and c/a are free, and it keeps its hexagonal or cubic shape. The cations are in one fixed quasi-random arrangement. Coordinations are Hoppe's effective ones, with their weighted bond lengths. The layered structure is the wurtzite's own cell, relaxed with each column's mean buckling held at zero, so it needn't be a minimum. Rock salt and zinc blende have a quasi-random arrangement of their own. Two cells' levels are lined up by the mean electrostatic potential at their N atoms. There is no vibrational, surface or interface energy.", "known_errors": ["The checks against measurements give mean differences, for r²SCAN+rVV10 unless another method is named. Our marks were set beforehand. A value's is in brackets, and changes between compositions or stresses have to be within 50% of their size, with 80% going the right way.", "The lattice constant a, against AlScN and GaScN films: 0.8% off on 13 values (mark 1%); the changes are 31% off; 9 of 9 go the right way. This met our marks.", "The ratio c/a, against AlScN, AlBN, GaScN and ZnMgO films: 0.9% off on 20 values (mark 1.5%); the changes are 33% off; 12 of 12 go the right way. This met our marks.", "The HSE06 gap, against AlScN, AlBN, AlYN and ZnMgO films: 12% off on 13 values (mark 10%); the changes are 39% off; 7 of 8 go the right way. This missed our marks.", "The dopant's share past which rock salt is lower than wurtzite, against where it first appears in films: 33% off on 4 values (mark 25%). This missed our marks. It's 49% against 35 to 40% in AlScN, 37% against 58% in ZnMgO, and 19% against 30% in AlCrN.", "Other dopants weren't checked, nor the effects of vacancies or strain.", "VASP's r²SCAN+rVV10 differs by 1% on 7 energies (of 339 meV per formula unit on average).", "In undoped crystals, on 33 energies (of 350 meV per formula unit on average), the differences from the RPA are 3% for r²SCAN+rVV10, 5% for r²SCAN, 9% for PBEsol, 6% for LDA and 4% for HSE06.", "A doped cell's stress-free phases are searched twice, the second time harder. So a lower form may remain.", "Another quasi-random arrangement of the dopants changed 36 energies between phases by 5% on average, and 27 meV per formula unit at most."], "energy_over_the_wurtzite_phase_meV_per_formula_unit": {"layered hexagonal (held flat)": {"r²SCAN+rVV10": 153.9, "r²SCAN": 165.0, "PBEsol": 135.7, "LDA": 134.0, "HSE06": 163.9, "methods_agree_on_the_sign": "yes"}, "rock salt": {"r²SCAN+rVV10": 265.8, "r²SCAN": 321.6, "PBEsol": 244.9, "LDA": 233.1, "HSE06": 332.0, "methods_agree_on_the_sign": "yes"}, "zinc blende": {"r²SCAN+rVV10": 75.9, "r²SCAN": 74.5, "PBEsol": 67.1, "LDA": 68.1, "HSE06": 80.6, "methods_agree_on_the_sign": "yes"}}, "lowest_of_these": {"r²SCAN+rVV10": "wurtzite", "r²SCAN": "wurtzite", "PBEsol": "wurtzite", "LDA": "wurtzite", "HSE06": "wurtzite"}, "changes": {"from": "GaN with Sc on 25% of the cation sites, stress-free", "the layered hexagonal (held flat) phase's energy over the wurtzite phase's, in meV per formula unit": {"r²SCAN+rVV10": -114.3, "r²SCAN": -113.8, "PBEsol": -112.6, "LDA": -118.1, "HSE06": -112.2, "methods_agree_on_the_sign": "yes"}, "the rock salt phase's energy over the wurtzite phase's, in meV per formula unit": {"r²SCAN+rVV10": -206.6, "r²SCAN": -207.2, "PBEsol": -201.9, "LDA": -210.5, "HSE06": -204.8, "methods_agree_on_the_sign": "yes"}, "the zinc blende phase's energy over the wurtzite phase's, in meV per formula unit": {"r²SCAN+rVV10": 24.0, "r²SCAN": 22.9, "PBEsol": 20.3, "LDA": 21.0, "HSE06": 24.0, "methods_agree_on_the_sign": "yes"}, "the wurtzite phase's gap, in eV": {"r²SCAN+rVV10": -0.13, "r²SCAN": -0.11, "PBEsol": -0.11, "LDA": -0.15, "HSE06": -0.17, "methods_agree_on_the_sign": "yes"}, "the wurtzite phase's last filled and first empty levels, in eV": {"HSE06": [-0.17, -0.33]}}, "phases": {"wurtzite": {"search": "PET-MAD relaxed 51 starts, of which 51 kept this phase, and r²SCAN+rVV10 refined 2.", "r²SCAN+rVV10": {"a_A": 3.37, "c_A": 5.184, "c_over_a": 1.538, "mean_u": 0.3934, "least_and_most_buckling_of_a_column_A": [0.4, 0.66], "volume_per_cation_site_A3": 25.5, "by_element": {"Ga": {"coordination": 4.0, "bond_A": 1.967, "bader_charge_e": 1.63}, "Lu": {"coordination": 4.0, "bond_A": 2.164, "bader_charge_e": 1.94}, "Sc": {"coordination": 4.0, "bond_A": 2.091, "bader_charge_e": 1.89}, "N": {"coordination": 3.8, "bond_A": 2.014, "bader_charge_e": -1.75}}}, "r²SCAN": {"a_A": 3.374, "c_A": 5.21}, "PBEsol": {"a_A": 3.369, "c_A": 5.183}, "LDA": {"a_A": 3.34, "c_A": 5.126}, "gap_eV": {"r²SCAN+rVV10": 2.7, "r²SCAN": 2.72, "PBEsol": 2.27, "LDA": 2.44, "HSE06": 3.49}}, "layered hexagonal (held flat)": {"r²SCAN+rVV10": {"a_A": 3.512, "c_A": 4.598, "c_over_a": 1.309, "mean_u": 0.5, "least_and_most_buckling_of_a_column_A": [0.0, 0.0], "volume_per_cation_site_A3": 24.56, "by_element": {"Ga": {"coordination": 3.9, "bond_A": 2.007, "bader_charge_e": 1.65}, "Lu": {"coordination": 4.8, "bond_A": 2.205, "bader_charge_e": 1.95}, "Sc": {"coordination": 4.7, "bond_A": 2.135, "bader_charge_e": 1.9}, "N": {"coordination": 4.1, "bond_A": 2.065, "bader_charge_e": -1.76}}}, "r²SCAN": {"a_A": 3.517, "c_A": 4.62}, "PBEsol": {"a_A": 3.514, "c_A": 4.587}, "LDA": {"a_A": 3.484, "c_A": 4.538}, "gap_eV": {"r²SCAN+rVV10": 1.71, "r²SCAN": 1.71, "PBEsol": 1.3, "LDA": 1.48, "HSE06": 2.47}, "last_filled_and_first_empty_levels'_shifts_from_the_wurtzite_phase_eV": {"HSE06": [0.91, -0.11]}}, "rock salt": {"search": "PET-MAD relaxed 51 starts, of which 51 kept this phase, and r²SCAN+rVV10 refined 3.", "r²SCAN+rVV10": {"a_A": 4.394, "volume_per_cation_site_A3": 21.21, "by_element": {"Ga": {"coordination": 5.6, "bond_A": 2.139, "bader_charge_e": 1.67}, "Sc": {"coordination": 5.9, "bond_A": 2.215, "bader_charge_e": 1.91}, "Lu": {"coordination": 5.9, "bond_A": 2.269, "bader_charge_e": 1.97}, "N": {"coordination": 5.7, "bond_A": 2.177, "bader_charge_e": -1.78}}}, "r²SCAN": {"a_A": 4.409}, "PBEsol": {"a_A": 4.391}, "LDA": {"a_A": 4.351}, "gap_eV": {"r²SCAN+rVV10": 1.76, "r²SCAN": 1.81, "PBEsol": 1.3, "LDA": 1.22, "HSE06": 2.59}, "last_filled_and_first_empty_levels'_shifts_from_the_wurtzite_phase_eV": {"HSE06": [0.72, -0.18]}}, "zinc blende": {"search": "PET-MAD relaxed 51 starts, of which 51 kept this phase, and r²SCAN+rVV10 refined 2.", "r²SCAN+rVV10": {"a_A": 4.683, "volume_per_cation_site_A3": 25.67, "by_element": {"Ga": {"coordination": 4.0, "bond_A": 1.973, "bader_charge_e": 1.61}, "Sc": {"coordination": 4.0, "bond_A": 2.079, "bader_charge_e": 1.87}, "Lu": {"coordination": 4.0, "bond_A": 2.159, "bader_charge_e": 1.91}, "N": {"coordination": 3.9, "bond_A": 2.018, "bader_charge_e": -1.72}}}, "r²SCAN": {"a_A": 4.694}, "PBEsol": {"a_A": 4.682}, "LDA": {"a_A": 4.638}, "gap_eV": {"r²SCAN+rVV10": 2.68, "r²SCAN": 2.68, "PBEsol": 2.24, "LDA": 2.42, "HSE06": 3.47}, "last_filled_and_first_empty_levels'_shifts_from_the_wurtzite_phase_eV": {"HSE06": [-0.14, -0.17]}}}, "r²SCAN+rVV10_structure_of_the_wurtzite_phase": {"cell_A": [[10.11, 0.0, 0.0], [0.0, 11.674, 0.0], [0.0, 0.0, 10.369]], "fractional_positions": {"Ga": "0.0023 0.0027 0.0030; 0.1641 0.2481 0.0101; 0.9949 0.1596 0.2494; 0.1666 0.4116 0.2500; 0.9957 0.0009 0.5023; 0.9986 0.1583 0.7547; 0.0012 0.4900 0.0059; 0.1600 0.9211 0.2555; 0.0052 0.5086 0.5031; 0.1625 0.7542 0.5091; 0.9970 0.6740 0.7589; 0.1615 0.9211 0.7492; 0.3402 0.1674 0.2578; 0.5025 0.4082 0.2600; 0.5107 0.2496 0.5026; 0.3334 0.4965 0.0132; 0.4968 0.7535 0.0050; 0.5035 0.9216 0.2517; 0.4962 0.7517 0.5002; 0.4927 0.9177 0.7559; 0.8416 0.2450 0.0028; 0.6668 0.1668 0.2484; 0.8330 0.2429 0.5011; 0.6729 0.1619 0.7581; 0.8337 0.7565 0.0108; 0.8327 0.9284 0.2495; 0.6655 0.4979 0.5048; 0.8440 0.9187 0.7600", "Lu": "0.1618 0.2467 0.4844; 0.1673 0.4179 0.7539; 0.0055 0.6671 0.2340; 0.6678 0.0082 0.5096; 0.8407 0.4078 0.7309; 0.6687 0.4954 0.9952; 0.8370 0.7521 0.4907; 0.6684 0.6792 0.7526", "Sc": "0.1647 0.7543 0.9831; 0.3248 0.0005 0.0087; 0.4962 0.2501 0.9980; 0.3333 0.9910 0.4862; 0.3291 0.1603 0.7430; 0.4967 0.4119 0.7372; 0.3317 0.6765 0.2431; 0.3339 0.5063 0.4818; 0.3346 0.6695 0.7441; 0.6693 0.9977 0.9867; 0.8342 0.4052 0.2602; 0.6584 0.6679 0.2438", "N": "0.0012 0.0014 0.1909; 0.1673 0.2438 0.2061; 0.9829 0.1572 0.4354; 0.1569 0.4254 0.4400; 0.9999 0.0001 0.6924; 0.1526 0.2411 0.6920; 0.0027 0.1649 0.9461; 0.1697 0.4147 0.9644; 0.0045 0.4842 0.1930; 0.1729 0.7697 0.1806; 0.0167 0.6642 0.4415; 0.1499 0.9135 0.4441; 0.0046 0.5213 0.6906; 0.1578 0.7578 0.7057; 0.9874 0.6582 0.9566; 0.1565 0.9259 0.9364; 0.3312 0.0034 0.2150; 0.5001 0.2483 0.1996; 0.3531 0.1665 0.4484; 0.5096 0.4107 0.4515; 0.3299 0.9898 0.6912; 0.5124 0.2360 0.6935; 0.3218 0.1688 0.9458; 0.4836 0.4174 0.9387; 0.3366 0.4915 0.2088; 0.4971 0.7650 0.1914; 0.3277 0.6837 0.4483; 0.5062 0.9068 0.4379; 0.3357 0.5038 0.6795; 0.4944 0.7651 0.6874; 0.3409 0.6591 0.9528; 0.4901 0.9106 0.9439; 0.6642 0.0049 0.1948; 0.8345 0.2366 0.1905; 0.6699 0.1827 0.4348; 0.8380 0.4166 0.4682; 0.6679 0.9945 0.7244; 0.8347 0.2231 0.6870; 0.6769 0.1735 0.9446; 0.8503 0.4039 0.9436; 0.6617 0.4899 0.2032; 0.8266 0.7653 0.2033; 0.6516 0.6580 0.4496; 0.8404 0.9281 0.4358; 0.6638 0.5017 0.6991; 0.8489 0.7633 0.6987; 0.6675 0.6805 0.9650; 0.8486 0.9139 0.9485"}}, "run_times": ["one phase's search with PET-MAD, and its r²SCAN+rVV10 relaxations in our DFT code, 6 runs (96 atoms): 94 to 348 s each on 8 vCPUs (AMD EPYC, Intel Xeon).", "one route's r²SCAN+rVV10 relaxations and elastic bands in our DFT code, with starts and steps from PET-MAD (96 atoms): 1,643 s on 8 vCPUs (Intel Xeon).", "r²SCAN+rVV10 single points in our DFT code, with a search for lower electronic states and Bader charges (96 atoms): 1,157 s on 8 vCPUs (Intel Xeon).", "the phases, bands and saddle relaxed again in r²SCAN, in our DFT code, with steps from PET-MAD (96 atoms): 1,549 s on 8 vCPUs (Intel Xeon).", "r²SCAN single points in our DFT code, with a search for lower electronic states (96 atoms): 909 s on 8 vCPUs (Intel Xeon).", "the phases, bands and saddle relaxed again in PBEsol, in our DFT code, with steps from PET-MAD (96 atoms): 404 s on 8 vCPUs (AMD EPYC).", "PBEsol single points in our DFT code, with a search for lower electronic states (96 atoms): 240 s on 8 vCPUs (Intel Xeon).", "the phases, bands and saddle relaxed again in LDA, in our DFT code, with steps from PET-MAD (96 atoms): 1,064 s on 8 vCPUs (Intel Xeon).", "LDA single points in our DFT code, with a search for lower electronic states (96 atoms): 213 s on 8 vCPUs (Intel Xeon).", "HSE06 single points in our DFT code, with a search for lower electronic states (96 atoms): 1,731 s on 16 vCPUs (AMD EPYC)."]}